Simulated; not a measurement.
{"formula": "Y2Pd5In", "space_group": "I4mm", "property": "relaxed structure and formation energy", "method": {"name": "r²SCAN", "program": "dft", "known_error": "On alloys and other crystals with few anions or none in our tests, it missed measured formation enthalpies by 0.05 eV per atom and volumes by 1.5% on average. Its competing phases and elements may have used any of our builds. Put on one zero, their energies agreed within 0.13 meV per atom in nine of ten, but about one magnetic run in fifty ended in another state."}, "notes": ["The hull is built from a list of measured and predicted phases of these elements, in the same method. Most of those were relaxed by a learned potential and then loosely by DFT, which in a few left the potential's cell as it was.", "In our tests the cohesive energies of 22 transition metals missed by 0.4 eV per atom on average, and a compound carries its elements' errors in proportion.", "The states at the Fermi level are averaged over about 0.1 eV.", "A label such as Pd1 counts that element's sites, in the structure's order.", "The formation energy is relative to hcp Y (ferromagnetic in r²SCAN, unlike the real metal; the moments lower that metal by about 40 meV per Y atom), fcc Pd (ferromagnetic in r²SCAN, unlike the real metal; the moments lower that metal by about 10 meV per Pd atom) and tetragonal In.", "Our list of phases has no other structure of this formula, so none was compared."], "structure": {"cell": {"a": 6.331, "c": 7.353}, "sites": [["Y", "4b", 0, 0.5, 0], ["Pd", "2a", 0, 0, 0.0183], ["Pd", "8c", 0.2218, 0.2218, 0.7403], ["In", "2a", 0, 0, 0.4094]], "relaxed_in": "r²SCAN", "before_relaxation": {"source": "a calculated one from the Alexandria database", "space_group": "I4mm", "cell": {"a": 6.404, "c": 7.357}, "sites": [["Y", "4b", 0, 0.5, 0], ["Pd", "2a", 0, 0, 0.0207], ["Pd", "8c", 0.2226, 0.2226, 0.7415], ["In", "2a", 0, 0, 0.4173]]}}, "values": {"formation_energy_eV_per_atom": -0.785, "energy_above_hull_meV_per_atom": 95, "cohesive_energy_eV_per_atom": 4.68, "band_gap_eV": 0.0, "states_at_fermi_level_per_eV_per_atom": 0.38, "unenhanced_sommerfeld_coefficient_mJ_per_K2_per_mol_of_atoms": 0.9, "density_g_per_cm3": 9.29, "volume_Å3_per_atom": 18.42, "magnetic_order": "none", "dimensions_of_bonding": 3, "is_polar": true, "nearest_neighbours_Å": {"Pd–In": 2.78, "Pd–Pd": 2.81, "Y–Pd": 2.86}, "neighbours": {"Y": "10 Pd (4 at 2.86, 4 at 2.95 and 2 at 3.17 Å), 2 In at 3.24 Å and 2 Y at 3.68 Å", "Pd1": "8 Pd (4 at 2.85 and 4 at 2.98 Å), 1 In at 2.88 Å and 4 Y at 3.17 Å", "Pd2": "2 In at 2.78 and 3.14 Å, 4 Pd (2 at 2.81, 1 at 2.85 and 1 at 2.98 Å) and 4 Y (2 at 2.86 and 2 at 2.95 Å)", "In": "9 Pd (4 at 2.78, 1 at 2.88 and 4 at 3.14 Å) and 4 Y at 3.24 Å"}, "lowest_mixture_of_other_formulas": [{"formula": "YPd3", "space_group": "Pm-3m", "share_of_atoms": 0.5, "formation_energy_eV_per_atom": -0.883, "structure_is_from": "the Materials Project"}, {"formula": "YPd2In", "space_group": "P6_3/mmc", "share_of_atoms": 0.5, "formation_energy_eV_per_atom": -0.876, "structure_is_by_analogy": true}], "energy_above_that_mixture_meV_per_atom": 95}, "notes_on_the_results": {"notes": ["DFT reaches this structure both by itself and after a learned potential has taken the relaxation's first steps. No distortion of lower symmetry was looked for, except any that an order of spins or orbitals brings, so the crystal may be unstable against one.", "No lower state came from starting with parallel spins."]}, "run_times": {"relaxation_and_ground_state": ["The learned potential PET-MAD, first guess at the structure, which DFT may not use (8 atoms): 12 s on 4 vCPUs (AMD EPYC).", "r²SCAN single point, 6 runs (8 atoms): from 12 s (75 k-points, spin-polarised) to 27 s (6×6×6 k-mesh, spin-polarised, light settings) on 4 vCPUs (Intel Xeon), summing to 1.9 min.", "r²SCAN relaxation, 2 runs (8 atoms): 15 s (5×5×5 k-mesh, 4 steps) and 42 s (7×7×7 k-mesh, 7 steps) on 4 vCPUs (Intel Xeon).", "r²SCAN relaxation (8 atoms, 576 k-points, 4 steps): 18 s on 16 vCPUs (Intel Xeon).", "r²SCAN single point with band energies (8 atoms, 7×7×7 k-mesh, bands at 150 k-points): 40 s on 4 vCPUs (Intel Xeon).", "Together these used 19 vCPU-minutes."]}}